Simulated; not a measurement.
{"formula": "CdS", "space_group": "P6_3mc", "property": "surface energy and band edges", "of": {"face": "(1 1 -2 0)", "termination": "CdS, with CdS at 2.07 Å beneath it as cut"}, "method": {"name": "r²SCAN+rVV10 on a slab, with HSE06 for the band edges that are marked so", "program": "dft", "known_error": "In our tests on ten faces, ionisation energies were on average 0.4 eV off in HSE06 and 0.8 in r²SCAN, and up to 1.1 and 1.7 too low (MgO), and seven faces' affinities 0.3 and 0.4 eV off on average, and up to 0.9 and 1.2; the surface energy is untested."}, "notes": ["The cut breaks 8.3 Cd–S (2.53 Å) bonds per nm², for the two new faces together.", "The slab is bare and stoichiometric. A learned potential (PET-OMat) chose its cut and starting positions, from which r²SCAN+rVV10 relaxed it, with its middle held. A reconstruction may have been missed.", "The remaining notes are on the crystal's structure and ground state.", "A crystal with this formula and space group has been made, but this one began from another, predicted structure, and needn't have the same arrangement of atoms.", "The gap in r²SCAN+rVV10 is typically 20 to 30% too narrow, by our tests."], "structure": {"cell": {"a": 4.141, "c": 13.489}, "sites": [["Cd", "2a", 0, 0, 0], ["Cd", "2b", "1/3", "2/3", 0.2502], ["S", "2a", 0, 0, 0.188], ["S", "2b", "1/3", "2/3", 0.4382]], "relaxed_in": "r²SCAN+rVV10", "starting_structure": "a calculated one from the Alexandria database", "slab": {"atoms": 64, "thickness_A": 16.6, "surface_cell": {"a": 7.17, "b": 13.49, "gamma": 90.0}}}, "values": {"surface_energy_J_per_m2": 0.56, "ionisation_energy_eV": 6.33, "electron_affinity_eV": 4.77, "ionisation_energy_hse06_eV": 6.69, "electron_affinity_hse06_eV": 4.51, "gap_at_face_eV": 1.56, "tensile_surface_stress_averaged_over_directions_N_per_m": 0.2, "outer_atoms_move_out_from_slab_middle_A": {"Cd": -0.45, "S": 0.16}}, "measured": ["Measured on CdS (wurtzite, P63mc): electron affinity 4.73 eV.", "Measured on CdS (phase not stated): ionisation energy 7.26 eV (photothreshold)."], "ground_state": {"method": "r²SCAN+rVV10", "program": "dft", "energy_above_hull_meV_per_atom": 0, "magnetic_order": "none"}, "run_times": {"this_property": ["The learned potential PET-OMat, first guess at the structure, which DFT may not use (8 atoms): 11 s on 4 vCPUs (AMD EPYC).", "The learned potential PET-OMat, screening and relaxations of candidate slabs, 3 runs (at most 128 atoms): from 44 s (1 face) to 6.5 min (14 faces) on 16 vCPUs, summing to 8.3 min.", "r²SCAN+rVV10 relaxation in a fixed cell, 9 runs (cell with vacuum): from 30 s (24 atoms, 8 k-points, 5 steps) to 1.9 min (40 atoms, 27 k-points, 3 steps) on 16 vCPUs (AMD EPYC), summing to 8.4 min.", "r²SCAN+rVV10 single point, 13 runs: from 18 s (24 atoms, 10 k-points, cell with vacuum) to 4.6 min (80 atoms, 28 k-points, cell with vacuum) on 16 vCPUs (AMD EPYC), summing to 17 min.", "r²SCAN+rVV10 single point, 9 runs: from 10 s (8 atoms, 72 k-points) to 58 s (24 atoms, 10 k-points, cell with vacuum) on 4 vCPUs (AMD EPYC), summing to 4.1 min.", "r²SCAN+rVV10 single point with band energies, 4 runs (cell with vacuum): from 78 s (40 atoms, 10 k-points, bands at 21 k-points) to 3.1 min (40 atoms, 56 k-points, bands at 24 k-points) on 16 vCPUs (AMD EPYC), summing to 8.3 min.", "r²SCAN+rVV10 single point with band energies, 2 runs (8 atoms, bands at 1 k-point): 8 s (72 k-points) and 8 s (50 k-points) on 4 vCPUs (AMD EPYC).", "HSE06 single point (8 atoms, 72 k-points): 14 s on 16 vCPUs (AMD EPYC).", "HSE06 single point, 4 runs (cell with vacuum): from 3.1 min (24 atoms, 3 k-points) to 14 min (24 atoms, 10 k-points) on 16 vCPUs (AMD EPYC), summing to 27 min.", "Together these used 19 vCPU-hours.", "These runs were for 5 cuts of its faces together."]}}